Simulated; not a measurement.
{"formula": "Hf4MoAu3", "space_group": "P4/mmm", "property": "Mössbauer parameters", "of": {"nucleus": "197Au"}, "method": {"name": "r²SCAN", "program": "dft", "known_error": "Those of linear gold(I) were 11 to 38% too small, and those of square-planar gold(III) up to 1.9 mm/s off, most of all where the measured one is near zero. These runs use the DFT code's usual PAW data, as the ground state did."}, "notes": ["The hyperfine field rests on the calculated magnetic order, leaves out its orbital and dipolar parts, which can be as large, and isn't given as a value. It has hardly been tested at this nucleus, and may be several times off.", "Spin–orbit coupling is left out, which can move the gradients at and beside Hf and Au. In our tests it moved some heavy elements' by next to nothing, and Bi's in Bi₂Se₃ by over half.", "The gradients are those of the magnetic state, whose order, uneven filling of the orbitals or slight distortion can give a site a gradient or an asymmetry that the structure's symmetry forbids.", "The line was fitted to shifts from −1.47 to +2.45 mm/s, so one outside that range may be further off."], "caution": "Some of these results are doubtful; see the notes after them.", "values": {"sites": {"Au1": {"isomer_shift_mm_per_s": null, "quadrupole_splitting_mm_per_s": -0.24, "Vzz_1e21_V_per_m2": -2.29, "asymmetry": 0, "Vzz_axis": "along c", "contact_hyperfine_field_T": null}, "Au2": {"isomer_shift_mm_per_s": null, "quadrupole_splitting_mm_per_s": -1.22, "Vzz_1e21_V_per_m2": -11.5, "asymmetry": 0, "Vzz_axis": "along c", "contact_hyperfine_field_T": null}}}, "structure": {"cell": {"a": 3.332, "c": 13.772}, "sites": [["Hf", "2g", 0, 0, 0.1143], ["Hf", "2g", 0, 0, 0.3715], ["Mo", "1c", 0.5, 0.5, 0], ["Au", "1d", 0.5, 0.5, 0.5], ["Au", "2h", 0.5, 0.5, 0.2428]], "relaxed_in": "r²SCAN", "starting_structure": "a calculated one from the Alexandria database"}, "ground_state": {"method": "r²SCAN", "program": "dft", "energy_above_hull_meV_per_atom": 81, "magnetic_order": "antiferromagnetic"}, "notes_on_the_results": {"notes": ["The parameters are for atoms at rest. Velocities are for the γ ray of 77.3 keV. The splitting has the sign of eQVzz, for the ground level's tabulated quadrupole moment Q of +547 mb (Stone, IAEA, INDC(NDS)-0833, 2021). A site's number counts its element's sites in the structure's order.", "At Au1 the isomer shift comes out as +5.33 mm/s.", "At Au1, a coarser mesh of k-points changes the quadrupole splitting by 0.04 mm/s.", "At Au1 the calculation gives a contact hyperfine field of zero.", "At Au2 the isomer shift comes out as +5.39 mm/s.", "At Au2 the calculation gives a contact hyperfine field of size 15.3 T.", "By Löwdin's projections in the DFT code, Au1's d orbitals hold 9.51 electrons, and dxy + dx²−y² − (dxz + dyz)/2 − dz² is +0.02, with z along the axis of Vzz; Au2's d orbitals hold 9.51 electrons, and dxy + dx²−y² − (dxz + dyz)/2 − dz² is +0.02, with z along the axis of Vzz. These counts move charge from anions to cations, so they compare only between sites with like neighbours, and to about 0.03 electron. A positive imbalance makes Vzz more positive, but uneven p orbitals, which aren't counted, often outweigh it.", "The isomer shift is against a source in Pt, from the density at the nucleus by a straight line that is fitted to the measured shifts of 12 sites. It misses those by nearly a fifth of their range, so the shift isn't given as a value.", "The remaining notes are on the crystal's structure and ground state.", "DFT often gives a metal weak moments that the real one lacks, so this one's may not be real."]}, "run_times": {"this_property": ["r²SCAN single point with electric field gradients (16 atoms, 784 k-points, spin-polarised): 3.8 min on 16 vCPUs (Intel Xeon).", "r²SCAN single point with electric field gradients on a coarser k-mesh as a check (16 atoms, 288 k-points, spin-polarised): 6.7 min on 16 vCPUs (Intel Xeon).", "r²SCAN single point (16 atoms, 288 k-points, spin-polarised): 93 s on 16 vCPUs (Intel Xeon).", "Together these used 3.2 vCPU-hours."]}}